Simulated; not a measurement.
{"material": "monolayer h-BN on Co(10-10)", "family": "monolayer boron nitride on conductors", "design": {"channel": "h-BN", "contact": "Co", "face": "(10-10)"}, "system": "monolayer h-BN on Co(10-10)", "channel": "h-BN", "contact": "Co", "contact_structure": "hcp", "contact_face": "(10-10)", "method": "One unstrained sheet on a slab of the contact, relaxed in r²SCAN+rVV10 by our DFT code, with 0.1 eV of Gaussian smearing, from a structure that the learned potential PET-MAD had chosen and relaxed. The free sheet's HSE06 band edges, with spin–orbit shifts from r²SCAN in VASP, are placed by the electrostatic potential at the sheet's innermost atoms. The values are the cells' weighted mean.", "check_against_measurements": {"summary": "Against published spectra on nine clean conductors (graphite, and faces of Cu, Ni, Pt, Ir, Rh and Ru, such as those of Fernandez et al.), the hole barriers were all too low, by 0.49 eV on average. The change from one contact to another was 0.40 eV off (root mean square), against 0.93 for predicting no change, or 0.39 against 0.52 without Ni. Rh counts at the upper of its two bands, and Ru at an upper band that was read by eye from a figure of Brugger et al. (2008). With the value that they state, the change is 1.14 eV off, against 1.44. A tenth measured contact gave no result. The other properties, the metallic compounds and the layered conductors but graphite weren't compared. These figures are from single relaxations, with no second start close to the contact.", "properties": {"hole barrier": {"bar": "missed, with an error in a change of 1.14 eV if Ru counts at its source's own value, against a bar of 0.40 and 1.44 for predicting no change, though the least resolved change rests on the 0.40 eV that its upper band gives", "least_change_taken_as_resolved": "0.4 eV"}}}, "known_limit": "A grown sheet's large moiré, with its tightly and loosely bound regions, isn't represented. Free h-BN's calculated conduction edge lies at Γ and near the vacuum level, so it is probably a diffuse state outside the sheet, which a contact would move. It was shifted rigidly all the same. The barrier to the sheet's own band at K is about 0.5 eV higher. The relaxation finds one minimum, from a learned potential's choice, though the sheet may have both a close one and a distant one.", "limits": "This is an ideal, clean and static contact to an undoped sheet, unlike a metal that is evaporated straight onto one. The free sheet's edges are moved rigidly, which leaves out the contact's screening of the gap and the mixing of their states. Barriers read from transistors can be far lower. Only pure Fe, Co and Ni have spin, and no charge density wave is looked for. The sheet can shift one thin slab's work function by up to about 0.3 eV.", "definitions": "The electron barrier is the sheet's conduction edge less the Fermi level, and the hole barrier the Fermi level less its valence edge. The spacing is between the two facing planes of atoms. The work of separation parts the two without letting either relax.", "free_sheet": {"structure": "honeycomb", "lattice_A": [2.499, 2.499], "ionisation_energy_eV": 6.576, "electron_affinity_eV": 0.955}, "values": {"electron_barrier_eV": 2.604, "hole_barrier_eV": 3.017, "work_function_of_slab_underside_eV": 4.829, "vacuum_level_change_on_adding_sheet_eV": -1.105, "rigid_work_of_separation_J_per_m2": 0.462, "spacing_between_outer_planes_A": 2.985}, "cells": [{"contact_thickness": "8 planes", "contact_strains": [0.0318, -0.043], "area_A2": 48.69, "weight": 0.5, "values": {"electron_barrier_eV": 2.586, "hole_barrier_eV": 3.035, "work_function_of_slab_underside_eV": 4.821, "vacuum_level_change_on_adding_sheet_eV": -1.113, "rigid_work_of_separation_J_per_m2": 0.465, "spacing_between_outer_planes_A": 2.975}, "largest_force_eV_per_A": 0.027, "structure_from_learned_potential": {"cell_A": [[2.499, 0.0, 0.0], [-1.25, 19.481, 0.0], [0.0, 0.0, 23.111]], "symbols": ["B", "N", "B", "N", "B", "N", "B", "N", "B", "N", "B", "N", "B", "N", "B", "N", "B", "N", "Co", "Co", "Co", "Co", "Co", "Co", "Co", "Co", "Co", "Co", "Co", "Co", "Co", "Co", "Co", "Co", "Co", "Co", "Co", "Co", "Co", "Co", "Co", "Co", "Co", "Co", "Co", "Co", "Co", "Co", "Co", "Co", "Co", "Co", "Co", "Co", "Co", "Co", "Co", "Co"], "positions_A": [[1.057, 17.605, 15.982], [1.061, 19.049, 15.816], [2.306, 19.792, 15.752], [2.285, 21.223, 15.955], [1.031, 21.922, 15.835], [1.01, 23.37, 15.757], [2.255, 24.109, 15.684], [2.234, 25.536, 15.873], [0.981, 26.243, 15.768], [0.965, 27.702, 15.789], [2.218, 28.44, 15.822], [2.218, 29.854, 16.044], [0.969, 30.561, 15.87], [0.978, 32.012, 15.683], [2.244, 32.752, 15.504], [2.31, 34.226, 15.68], [1.06, 34.967, 15.775], [1.058, 36.382, 16.111], [-1.086, 15.497, 13.769], [-0.657, 11.802, 13.768], [-0.446, 7.912, 13.748], [-0.249, 3.887, 13.735], [-0.058, -0.117, 13.778], [0.408, 13.64, 13.002], [0.701, 9.818, 13.07], [0.903, 5.883, 13.095], [1.09, 1.906, 13.086], [0.059, 17.464, 13.07], [0.25, 15.585, 11.704], [0.5, 11.689, 11.704], [0.75, 7.792, 11.704], [1.0, 3.896, 11.704], [1.25, 0.0, 11.704], [1.625, 13.637, 11.013], [1.875, 9.74, 11.013], [2.124, 5.844, 11.013], [2.374, 1.948, 11.013], [1.375, 17.533, 11.013], [1.5, 15.585, 9.615], [1.75, 11.689, 9.615], [2.0, 7.792, 9.615], [2.25, 3.896, 9.615], [2.499, 0.0, 9.615], [0.375, 13.637, 8.969], [0.625, 9.74, 8.969], [0.875, 5.844, 8.969], [1.125, 1.948, 8.969], [0.125, 17.533, 8.969], [0.25, 15.585, 7.532], [0.5, 11.689, 7.532], [0.75, 7.792, 7.532], [1.0, 3.896, 7.532], [1.25, 0.0, 7.532], [1.625, 13.637, 7.0], [1.875, 9.74, 7.0], [2.124, 5.844, 7.0], [2.374, 1.948, 7.0], [1.375, 17.533, 7.0]]}, "structure_after_dft": {"cell_A": [[2.499, 0.0, 0.0], [-1.25, 19.481, 0.0], [0.0, 0.0, 23.111]], "symbols": ["B", "N", "B", "N", "B", "N", "B", "N", "B", "N", "B", "N", "B", "N", "B", "N", "B", "N", "Co", "Co", "Co", "Co", "Co", "Co", "Co", "Co", "Co", "Co", "Co", "Co", "Co", "Co", "Co", "Co", "Co", "Co", "Co", "Co", "Co", "Co", "Co", "Co", "Co", "Co", "Co", "Co", "Co", "Co", "Co", "Co", "Co", "Co", "Co", "Co", "Co", "Co", "Co", "Co"], "positions_A": [[1.038, 17.608, 16.576], [1.04, 19.055, 16.489], [2.289, 19.778, 16.466], [2.286, 21.222, 16.448], [1.035, 21.933, 16.362], [1.033, 23.381, 16.251], [2.282, 24.111, 16.304], [2.282, 25.539, 16.48], [1.032, 26.26, 16.504], [1.029, 27.703, 16.562], [2.28, 28.43, 16.593], [2.283, 29.868, 16.686], [1.034, 30.591, 16.686], [1.032, 32.036, 16.697], [2.284, 32.76, 16.684], [2.288, 34.205, 16.688], [1.038, 34.928, 16.667], [1.037, 36.373, 16.639], [-1.009, 15.577, 13.566], [-0.743, 11.694, 13.564], [-0.495, 7.806, 13.555], [-0.248, 3.9, 13.593], [-0.009, -0.013, 13.564], [0.395, 13.632, 12.907], [0.639, 9.748, 12.908], [0.857, 5.85, 12.908], [1.155, 1.94, 12.909], [0.088, 17.525, 12.906], [0.25, 15.585, 11.496], [0.5, 11.689, 11.496], [0.75, 7.792, 11.496], [1.0, 3.896, 11.496], [1.25, 0.0, 11.496], [1.625, 13.637, 10.775], [1.875, 9.74, 10.775], [2.124, 5.844, 10.775], [2.374, 1.948, 10.775], [1.375, 17.533, 10.775], [1.5, 15.585, 9.331], [1.75, 11.689, 9.331], [2.0, 7.792, 9.331], [2.25, 3.896, 9.331], [2.499, 0.0, 9.331], [0.375, 13.637, 8.612], [0.625, 9.74, 8.612], [0.875, 5.844, 8.612], [1.125, 1.948, 8.612], [0.125, 17.533, 8.612], [0.25, 15.585, 7.191], [0.5, 11.689, 7.191], [0.75, 7.792, 7.191], [1.0, 3.896, 7.191], [1.25, 0.0, 7.191], [1.625, 13.637, 6.544], [1.875, 9.74, 6.544], [2.124, 5.844, 6.544], [2.374, 1.948, 6.544], [1.375, 17.533, 6.544]]}}, {"contact_thickness": "10 planes", "contact_strains": [0.0318, -0.043], "area_A2": 48.69, "weight": 0.5, "values": {"electron_barrier_eV": 2.621, "hole_barrier_eV": 2.999, "work_function_of_slab_underside_eV": 4.836, "vacuum_level_change_on_adding_sheet_eV": -1.097, "rigid_work_of_separation_J_per_m2": 0.46, "spacing_between_outer_planes_A": 2.995}, "largest_force_eV_per_A": 0.019, "structure_from_learned_potential": {"cell_A": [[2.499, 0.0, 0.0], [-1.25, 19.481, 0.0], [0.0, 0.0, 25.188]], "symbols": ["B", "N", "B", "N", "B", "N", "B", "N", "B", "N", "B", "N", "B", "N", "B", "N", "B", "N", "Co", "Co", "Co", "Co", "Co", "Co", "Co", "Co", "Co", "Co", "Co", "Co", "Co", "Co", "Co", "Co", "Co", "Co", "Co", "Co", "Co", "Co", "Co", "Co", "Co", "Co", "Co", "Co", "Co", "Co", "Co", "Co", "Co", "Co", "Co", "Co", "Co", "Co", "Co", "Co", "Co", "Co", "Co", "Co", "Co", "Co", "Co", "Co", "Co", "Co"], "positions_A": [[0.313, 7.692, 17.854], [0.311, 9.107, 18.188], [1.56, 9.811, 18.058], [1.563, 11.255, 17.894], [0.308, 11.998, 17.832], [0.285, 13.428, 18.038], [1.53, 14.127, 17.919], [1.508, 15.575, 17.843], [0.254, 16.314, 17.775], [0.234, 17.739, 17.97], [1.48, 18.446, 17.863], [1.465, 19.904, 17.873], [0.218, 20.643, 17.902], [0.22, 22.058, 18.123], [1.47, 22.765, 17.951], [1.48, 24.217, 17.765], [0.246, 24.956, 17.585], [0.314, 26.431, 17.759], [-0.999, 15.578, 15.82], [-0.807, 11.574, 15.86], [-0.584, 7.704, 15.85], [-0.159, 4.01, 15.849], [0.052, 0.115, 15.834], [0.34, 13.598, 15.157], [0.561, 9.675, 15.142], [0.908, 5.847, 15.074], [1.198, 2.021, 15.143], [0.152, 17.569, 15.164], [0.25, 15.585, 13.793], [0.5, 11.689, 13.793], [0.75, 7.792, 13.793], [1.0, 3.896, 13.793], [1.25, 0.0, 13.793], [1.625, 13.637, 13.089], [1.875, 9.74, 13.089], [2.124, 5.844, 13.089], [2.374, 1.948, 13.089], [1.375, 17.533, 13.089], [1.5, 15.585, 11.692], [1.75, 11.689, 11.692], [2.0, 7.792, 11.692], [2.25, 3.896, 11.692], [2.499, 0.0, 11.692], [0.375, 13.637, 11.027], [0.625, 9.74, 11.027], [0.875, 5.844, 11.027], [1.125, 1.948, 11.027], [0.125, 17.533, 11.027], [0.25, 15.585, 9.623], [0.5, 11.689, 9.623], [0.75, 7.792, 9.623], [1.0, 3.896, 9.623], [1.25, 0.0, 9.623], [1.625, 13.637, 8.962], [1.875, 9.74, 8.962], [2.124, 5.844, 8.962], [2.374, 1.948, 8.962], [1.375, 17.533, 8.962], [1.5, 15.585, 7.537], [1.75, 11.689, 7.537], [2.0, 7.792, 7.537], [2.25, 3.896, 7.537], [2.499, 0.0, 7.537], [0.375, 13.637, 7.0], [0.625, 9.74, 7.0], [0.875, 5.844, 7.0], [1.125, 1.948, 7.0], [0.125, 17.533, 7.0]]}, "structure_after_dft": {"cell_A": [[2.499, 0.0, 0.0], [-1.25, 19.481, 0.0], [0.0, 0.0, 25.188]], "symbols": ["B", "N", "B", "N", "B", "N", "B", "N", "B", "N", "B", "N", "B", "N", "B", "N", "B", "N", "Co", "Co", "Co", "Co", "Co", "Co", "Co", "Co", "Co", "Co", "Co", "Co", "Co", "Co", "Co", "Co", "Co", "Co", "Co", "Co", "Co", "Co", "Co", "Co", "Co", "Co", "Co", "Co", "Co", "Co", "Co", "Co", "Co", "Co", "Co", "Co", "Co", "Co", "Co", "Co", "Co", "Co", "Co", "Co", "Co", "Co", "Co", "Co", "Co", "Co"], "positions_A": [[0.285, 7.643, 18.834], [0.283, 9.089, 18.804], [1.534, 9.806, 18.745], [1.536, 11.253, 18.666], [0.286, 11.976, 18.642], [0.282, 13.42, 18.613], [1.532, 14.131, 18.527], [1.529, 15.579, 18.418], [0.28, 16.31, 18.469], [0.279, 17.738, 18.64], [1.528, 18.459, 18.666], [1.526, 19.902, 18.726], [0.277, 20.629, 18.76], [0.28, 22.066, 18.853], [1.53, 22.789, 18.853], [1.529, 24.234, 18.865], [0.28, 24.957, 18.852], [0.285, 26.402, 18.855], [-0.998, 15.588, 15.74], [-0.756, 11.676, 15.709], [-0.507, 7.786, 15.716], [-0.242, 3.901, 15.712], [0.002, 0.011, 15.702], [0.415, 13.627, 15.055], [0.591, 9.732, 15.053], [0.898, 5.839, 15.055], [1.145, 1.954, 15.056], [0.093, 17.539, 15.054], [0.25, 15.585, 13.643], [0.5, 11.689, 13.643], [0.75, 7.792, 13.643], [1.0, 3.896, 13.643], [1.25, 0.0, 13.643], [1.625, 13.637, 12.908], [1.875, 9.74, 12.908], [2.124, 5.844, 12.908], [2.374, 1.948, 12.908], [1.375, 17.533, 12.908], [1.5, 15.585, 11.479], [1.75, 11.689, 11.479], [2.0, 7.792, 11.479], [2.25, 3.896, 11.479], [2.499, 0.0, 11.479], [0.375, 13.637, 10.754], [0.625, 9.74, 10.754], [0.875, 5.844, 10.754], [1.125, 1.948, 10.754], [0.125, 17.533, 10.754], [0.25, 15.585, 9.323], [0.5, 11.689, 9.323], [0.75, 7.792, 9.323], [1.0, 3.896, 9.323], [1.25, 0.0, 9.323], [1.625, 13.637, 8.591], [1.875, 9.74, 8.591], [2.124, 5.844, 8.591], [2.374, 1.948, 8.591], [1.375, 17.533, 8.591], [1.5, 15.585, 7.17], [1.75, 11.689, 7.17], [2.0, 7.792, 7.17], [2.25, 3.896, 7.17], [2.499, 0.0, 7.17], [0.375, 13.637, 6.521], [0.625, 9.74, 6.521], [0.875, 5.844, 6.521], [1.125, 1.948, 6.521], [0.125, 17.533, 6.521]]}}], "run_times": ["starting structure from the learned potential PET-MAD, 2 runs (58 to 68 atoms): 64 to 80 s each on 16 vCPUs (AMD EPYC).", "r²SCAN+rVV10 relaxation in our DFT code, 2 runs (58 to 68 atoms): 1,869 to 2,704 s each on 60 vCPUs (AMD EPYC).", "r²SCAN+rVV10 single point in our DFT code, 2 runs (58 to 68 atoms): 365 to 484 s each on 60 vCPUs (AMD EPYC).", "r²SCAN+rVV10 single points on the whole and its two parts in our DFT code, 2 runs (58 to 68 atoms): 313 to 471 s each on 60 vCPUs (AMD EPYC)."]}